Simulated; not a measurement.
{"formula": "Co7(HPO4)4(PO4)2", "space_group": "P-1", "property": "band gap", "method": {"name": "HSE06, without phonons or spin–orbit coupling", "program": "dft", "known_error": "In our tests on 44 magnetic insulators of 3d metals, HSE06 missed the measured gap, mostly an edge of absorption, by 0.7 eV on average, and was usually too wide."}, "notes": ["Whether the gap is direct is judged in the zone of the magnetic cell, which is twice as large as the crystal's primitive cell and folds its bands.", "Excitations within a partly filled d shell can absorb light far below this gap.", "The remaining notes are on the crystal's structure and ground state.", "r²SCAN+U can choose the wrong magnetic order, or give one to a crystal that really has none."], "values": {"band_gap_eV": 4.51, "gap_type": "direct", "least_direct_gap_eV": 4.51, "sizes_of_the_largest_moments_within_atomic_spheres_μB": {"Co": 2.66}}, "structure": {"cell": {"a": 6.472, "b": 7.876, "c": 9.513, "alpha": 104.54, "beta": 109.31, "gamma": 101.13}, "sites": [["Co", "1a", 0, 0, 0], ["Co", "2i", 0.0522, 0.7128, 0.5136], ["Co", "2i", 0.2881, 0.8135, 0.2862], ["Co", "2i", 0.3867, 0.4594, 0.1098], ["H", "2i", 0.1789, 0.8742, 0.8089], ["H", "2i", 0.371, 0.4201, 0.5619], ["P", "2i", 0.0843, 0.5799, 0.827], ["P", "2i", 0.2262, 0.1445, 0.7794], ["P", "2i", 0.4115, 0.2316, 0.3722], ["O", "2i", 0.0158, 0.1701, 0.6635], ["O", "2i", 0.0522, 0.5435, 0.653], ["O", "2i", 0.1075, 0.7835, 0.9038], ["O", "2i", 0.1264, 0.543, 0.1658], ["O", "2i", 0.207, 0.9323, 0.727], ["O", "2i", 0.2249, 0.1868, 0.9466], ["O", "2i", 0.2585, 0.0509, 0.2388], ["O", "2i", 0.274, 0.2961, 0.4768], ["O", "2i", 0.3025, 0.5355, 0.9119], ["O", "2i", 0.3794, 0.7966, 0.5109], ["O", "2i", 0.4492, 0.2435, 0.7732], ["O", "2i", 0.4795, 0.3855, 0.3121]], "relaxed_in": "r²SCAN+U (U = 2.3 eV on Co)", "starting_structure": "a measured one from the Crystallography Open Database"}, "ground_state": {"method": "r²SCAN+U", "program": "dft", "energy_above_hull_meV_per_atom": 0, "band_gap_eV": 3.36, "magnetic_order": "antiferromagnetic"}, "run_times": {"this_property": ["HSE06 single point with band energies (82 atoms, 8 k-points, bands at 1 k-point, spin-polarised): 2.9 min on 32 vCPUs (AMD EPYC)."]}}